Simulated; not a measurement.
{"formula": "Cu2Mn2O7", "space_group": "C2/c", "property": "magnetic ground state among collinear orders", "method": {"name": "r²SCAN+U (U = 1.7 eV on Mn)", "program": "dft", "known_error": "On oxides and halides with a U in our tests, it told rightly whether a magnet has a net moment or is an antiferromagnet in 158 of 184, missed measured ordered moments by 0.3 μB on average, and gave an order to 10 of 11 that really have none. Its competing phases and elements may have used any of our builds. Put on one zero, their energies agreed within 0.13 meV per atom in nine of ten, but about one magnetic run in fifty ended in another state."}, "notes": ["The moments are spins alone, and a site's is that within a sphere whose radius is about 0.4 of its atom's shortest bond.", "A label such as O2 counts that element's sites, in the structure's order.", "r²SCAN binds monovalent Cu in oxides too weakly against divalent Cu and the metal, by about 0.1 eV for each Cu atom in our test against measurement. So it makes Cu₂O unstable against CuO and Cu, though the real one is stable."], "caution": "Some of these results are doubtful; see the notes after them.", "values": {"magnetic_order": "antiferromagnetic", "kind_of_order_is_decided_in_this_method": true, "net_moment_μB_per_formula_unit": 0.0, "site_moments_μB": {"Cu": [0.59, -0.59], "Mn": [1.45, -1.45], "O2": [0.08, -0.08], "O3": [0.12, -0.12], "O4": [0.06, -0.06]}, "list_of_orders": [{"order": "the ground state's order (spins opposed in none of the Cu–Cu pairs at 2.98 Å, all at 3.20 Å, all of the Cu–Mn pairs at 3.22 Å, all at 3.27 Å, all of the Mn–Mn pairs at 3.29 Å and all of the Cu–Mn pairs at 3.38 Å)", "energy_meV_per_magnetic_atom": -3.5}, {"order": "Cu opposed to Mn (spins opposed in none of the Cu–Cu pairs at 2.98 Å, none at 3.20 Å, all of the Cu–Mn pairs at 3.22 Å, all at 3.27 Å, none of the Mn–Mn pairs at 3.29 Å and all of the Cu–Mn pairs at 3.38 Å)", "energy_meV_per_magnetic_atom": 0}, {"order": "spins opposed in none of the Cu–Cu pairs at 2.98 Å, none at 3.20 Å, all of the Cu–Mn pairs at 3.22 Å, none at 3.27 Å, all of the Mn–Mn pairs at 3.29 Å and all of the Cu–Mn pairs at 3.38 Å", "energy_meV_per_magnetic_atom": 23}]}, "structure": {"cell": {"a": 7.21, "b": 8.093, "c": 9.906, "beta": 110.75}, "sites": [["Cu", "8f", 0.2058, 0.0705, 0.4905], ["Mn", "8f", 0.2444, 0.26, 0.7948], ["O", "4e", 0, 0.6757, 0.25], ["O", "8f", 0.1262, 0.0829, 0.1057], ["O", "8f", 0.2146, 0.2558, 0.3655], ["O", "8f", 0.2946, 0.0871, 0.8864]], "relaxed_in": "r²SCAN+U (U = 1.7 eV on Mn)", "starting_structure": "a guess, made by putting other elements into another crystal's structure, and relaxing or resizing it with learned potentials"}, "ground_state": {"method": "r²SCAN+U", "program": "dft", "energy_above_hull_meV_per_atom": 233}, "notes_on_the_results": {"notes": ["By their coarse meshes of k-points, the list's energies can be several meV off.", "Spins are parallel out to 2.97 Å, and opposed in all of the Cu–Mn pairs at 3.23 Å and in all of the Cu–Cu pairs at 3.25 Å. The pairs that O bridges at over 140° are Mn–O–Mn at 3.32 Å (145°), all opposed; and Cu–O–Mn at 3.37 Å (146°), all opposed.", "This is the lowest state found from 58 collinear starts. The list's distances and energies, per Cu or Mn atom, are from rougher runs with fewer k-points, on the structure relaxed from parallel spins. With the two compared states relaxed and with the full k-points, this state lies 6.6 meV per Cu or Mn atom below the state that parallel spins led to. Some spins of a parallel start turned over by themselves, so there is no relaxed parallel state to compare with. The list leaves out further states, from +24 up.", "The electrons with a U may settle in several states, and this is the lowest that a search found in this cell.", "The crystal has moments on Cu, which has no U, and in our tests on such compounds the gap in r²SCAN+U was typically a third of HSE06's."]}}